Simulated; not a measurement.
{"formula": "Tb6Ni2Ga", "space_group": "Immm", "property": "orbital make-up of the electronic states", "method": {"name": "r²SCAN, with Löwdin's projections of the states", "program": "our DFT code", "known_error": "In our tests on 61 crystals, our DFT code and VASP agreed within 0.05 eV on a centre and 1 point on a share nine times in ten, but another choice of orbitals often changes a share by 10 to 60% of itself, and typically moves a centre by 0.1 eV, or by 0.3 for an early metal's d and 0.7 for a metal's p."}, "notes": ["Our DFT code projects the states on free atoms' orbitals, made orthogonal by Löwdin's method, and our own script averages over energy, so counts and shares are approximate.", "A shell's centre is the mean energy of the middle 80% of its filled states, over all its element's atoms, and its marks are the means around their 10% and 90% points. Its count includes its share of the bonds, so a formally empty shell has one too.", "Energies are from the Fermi level, and states are counted down to −12 eV, or −17 for Tb 5d, Ga 4s and Ga 4p. A shell may have gaps between its marks, so its centre is a mean and needn't be a level. Weight in a distant band can pull a mark far out, and the centre too.", "Densities of states are of both spins, and are converged to about 5%, except beside narrow peaks and in dips. Those at the Fermi level are averaged over about 0.1 eV, so beside a steep edge they take in its tail.", "The rest of the states lies in shells that aren't named, such as most elements' outer s, or in no orbital, as between the atoms. Most metals' empty p shells aren't projected on, so their neighbours' counts and shares take in part of that weight.", "The d shell of Tb is wide enough to take in part of the neighbours' states, so its weight in the filled states and at the Fermi level can be too high.", "The remaining notes are on the crystal's structure and ground state.", "Tb is calculated as trivalent, with its 4f electrons held in the core, so their moment and levels are left out. Its PAW file is pslibrary's, regenerated with an added f projector that was set by agreement with VASP."], "structure": {"cell": {"a": 9.224, "b": 9.658, "c": 9.921}, "sites": [["Tb", "8l", 0, 0.3045, 0.2334], ["Tb", "8m", 0.1926, 0, 0.1726], ["Tb", "8n", 0.287, 0.3209, 0], ["Ni", "4g", 0, 0.1499, 0], ["Ni", "4i", 0, 0, 0.3775], ["Ga", "2b", 0, 0.5, 0.5], ["Ga", "2d", 0.5, 0, 0.5]], "relaxed_in": "r²SCAN", "starting_structure": "a calculated one from the Materials Project"}, "values": {"filled_shells": {"Tb 5d": {"electrons_per_atom": 2.1, "centre_eV": -1.6, "lower_mark_eV": -3.5, "upper_mark_eV": -0.2}, "Ni 3d": {"electrons_per_atom": 8.8, "centre_eV": -2.12, "lower_mark_eV": -2.8, "upper_mark_eV": -1.3}, "Ga 4s": {"electrons_per_atom": 1.2, "centre_eV": -6.25, "lower_mark_eV": -6.9, "upper_mark_eV": -3.7}, "Ga 4p": {"electrons_per_atom": 2.5, "centre_eV": -1.75, "lower_mark_eV": -3.3, "upper_mark_eV": -0.6}}, "states_at_the_fermi_level_per_eV_per_atom": 0.83, "mean_states_per_eV_per_atom_in_ranges_from_the_fermi_level": {"−1.5 to 0 eV": 0.81, "−0.3 to 0 eV": 0.84, "0 to 0.3 eV": 0.79, "0 to 1.5 eV": 1.11}, "shares_at_the_fermi_level_percent": {"Tb 5d": 70, "Ni 3d": 9, "Ga 4p": 5, "Ga 4s": 1, "the rest": 15}, "states_at_the_fermi_level_per_eV_per_atom_of_its_element": {"Tb 5d": 0.87, "Ni 3d": 0.35, "Ga 4s": 0.044, "Ga 4p": 0.35}}, "ground_state": {"method": "r²SCAN", "program": "our DFT code", "energy_above_hull_meV_per_atom": 6, "magnetic_order_without_4f_moments": "none"}, "notes_on_the_results": {"notes": ["Within 1.5 eV of the Fermi level the density of states, per eV and atom and averaged over about 0.1 eV, is highest (1.52) at +1.15 eV. Within 1.5 eV of the Fermi level it is lowest (0.61) at −1.35 eV."]}, "run_times": {"this_property": ["Our DFT code, r²SCAN single point with density of states (18 atoms, 6×6×6 k-mesh, 10×10×10 k-mesh for the density of states): 1.9 min on 16 vCPUs (AMD EPYC)."]}}